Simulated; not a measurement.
{"fragment": "Rh(acac)(CO)2", "formula": "RhC7H7O4", "covered_by": "CO*, 6 in the cell, or 3.8 a nm²", "abbreviations": {"acac": "acetylacetonate, C5H7O2"}, "face": "Rh(111)", "about": "Part of a network of reactions for the thermal atomic layer deposition of Rh on itself. The slab was cut from the crystal at rev-vdW-DF2's lattice (a = 3.811 Å), and is 6.6 Å thick, with its lowest 50% of atoms held. In rev-vdW-DF2's tests of this slab with Cl, CO and an adatom, a finer k-mesh than the energies' moved an energy of adsorption by up to 0.01 eV (0.6%), a wider cell (where the site was the same) by 0.04 eV (2.1%), and more held layers by 0.06 eV (3.0%), where the percentages are of those energies' mean size. The clean slab has no moment in rev-vdW-DF2, but r²SCAN+rVV10 has a magnetic state that is 3 meV an atom lower, which isn't used.", "method": "Plane-wave PAW DFT in our DFT code. rev-vdW-DF2 made the structures and vibrations, from starts that learned potentials proposed, and r²SCAN+rVV10, optB88-vdW and RPBE are single points on those structures. optB88-vdW is close kin to rev-vdW-DF2, so their agreement shows little. RPBE has no dispersion, so it binds large fragments too weakly, to the slab and to each other. A star marks what is adsorbed. Energies are electronic, with no zero-point energy unless they say so. PET-MAD ran with D3 dispersion. The slab is Rh100, with its lowest 50 atoms held, in a cell of 1.57 nm² by 25 Å, with a dipole correction. Its k-mesh is 2×2 shifted for structures and 3×3 for energies, which are extrapolated from a Gaussian smearing of 0.2 eV. Each energy had a search for lower electronic states. rev-vdW-DF2's also tested for a magnet, and the other methods have spin only where it found one. In a bond or a structure the slab's atoms are marked (s) and the layer's (l), and z is from the slab's highest atom under the layer alone. Atoms count as bonded within 1.22 times the sum of their covalent radii plus 0.1 Å, and hollows of different stacking aren't told apart. Wavenumbers are with the slab held still, so by the reduced mass the stretch of a bond to one of its atoms is too low, by up to about half where that atom is much the lighter. The layer is held still too, so the stretch of a heavy atom's bond to one of its light atoms can be several times too low. The layer's copies are spectators, and whatever the equation names is added to them. Every structure has that same count, which stay whole on the slab but are arranged anew, and its energy is taken against the layer alone, as its own search arranged it, which needn't be the lowest way. What is added can squeeze the spectators into the rest of a small cell, which can cost more than on a wide face at this coverage. Only a metal atom that is added, bare or in a complex, may bond to spectators, and not if one of its ligands is their like. Any other bond to one counts as another species, and so as another step. Whether such a layer would form, or last at a process's temperature, isn't tested here.", "the_layer_alone_in_rev-vdW-DF2": {"copies_by_their_bonds": {"C to 3 Rh": 6}}, "known_errors": ["Against 9 binding energies of H, O and small molecules on Ru, Rh and Ir, derived from measurements, the mean absolute error was 0.33 eV (29% of the mean size) in rev-vdW-DF2, 0.49 (43%) in r²SCAN+rVV10, 0.33 (29%) in optB88-vdW and 0.29 (25%) in RPBE. In rev-vdW-DF2, all of them were too strong. RPBE's error is mostly that of NH₃ and two alkanes, which it binds too weakly or not at all. In rev-vdW-DF2, 7 differences between them of over 0.2 eV (0.61 on average) were 25% off, and 100% had the right sign. So rev-vdW-DF2 missed our pass mark (0.2 eV and 25%, with differences under 50% off and 85% right in sign). Trends between faces are barely tested. No measured case had a halogen, a precursor or a large ligand, or was on Mo or a compound.", "In all 26 whole reactions that were checked against tabulated enthalpies (of metal halides, carbonyls and RuO₄), all four methods put the way from the gaseous precursor to the film too far uphill, by a mean 1.6 to 1.9 eV a molecule (47% to 57% of the mean size). Their spread doesn't show this error, and how it's shared among the steps is unknown.", "That check is of clean faces. Among spectators only two values were checked, water's binding among O on Ru and CO's barrier to burning among O on Rh (with 0.44 of a layer, against the measured 0.5), and the mean absolute error was 0.18 eV (20% of the mean size) in rev-vdW-DF2, 0.33 (37%) in r²SCAN+rVV10, 0.18 (21%) in optB88-vdW and 0.27 (30%) in RPBE. These are too few for a pass.", "A lower arrangement may exist. A fragment that is no step's reactant has seldom had such a start.", "Of 161 random states and tops on covered faces, a search twice as long from another seed found one lower by over 0.1 eV for 29 (18%), by 1.12 eV at most, and only a higher one for 25. It found one for 1 of the 2 that had none.", "In 14 random cases with no spin in the narrower cells, VASP's r²SCAN+rVV10 gave the saddles' heights over their two ends within 0.008 eV of this program's on average (1.0% of their mean size), and 0.04 eV at worst."], "search": "The learned potential PET-MAD relaxed 56 starts, and then 32 changes to the lowest. The starts brought the free molecule down onto the layer or into a hole in it, or took its poses from the clean face, so a lower form may lie behind a barrier. Some were set aside, as it bonded to a spectator (1 start). Another learned potential relaxed the lowest again. DFT relaxed 5 of the proposed structures. The given state is from one that was taken from the path of a step.", "reaction": "Rh(acac)(CO)2(g) → Rh(acac)(CO)2*", "its_energy_eV": {"covered": {"rev-vdW-DF2": -3.5, "r²SCAN+rVV10": -4.2, "optB88-vdW": -3.59, "RPBE": -0.56, "range": "3.64 eV, 123% of their mean size (0.70 eV without RPBE)", "signs": "agree"}, "clean": {"rev-vdW-DF2": -3.27, "r²SCAN+rVV10": -3.95, "optB88-vdW": -3.27, "RPBE": -0.67}}, "rise_from_the_clean_face_eV": {"rev-vdW-DF2": -0.23, "r²SCAN+rVV10": -0.26, "optB88-vdW": -0.31, "RPBE": 0.12, "range": "0.43 eV, 187% of their mean size (0.08 eV without RPBE)", "signs": "differ, but only by RPBE's"}, "entrance": "PET-MAD pressed the molecule through the layer onto the slab and lifted it off in several ways, and DFT relaxed only the highest point of the lowest one or two, with the height of its centre held and springs that keep its bonds from stretching far, which can raise it. A point whose layer then moved by over 0.8 Å is passed over, so the easiest way in may be lower. It lay 2.7 Å from the slab, and at -0.56 eV against the free molecule in rev-vdW-DF2. So no clear barrier over the gas was seen, but the potential may hide one further in.", "in_rev-vdW-DF2": {"bonded": "Rh to 3 Rh; C to 1 Rh (×4); O to 1 Rh", "bonded_on_the_clean_face": "Rh to 3 Rh; C to 1 Rh (×4); O to 1 Rh", "bonds_to_the_slab_Å": {"Rh1–Rh(s)": [2.5, 2.67, 2.83], "C8–Rh(s)": [2.22], "C10–Rh(s)": [2.42], "O15–Rh(s)": [2.25], "C16–Rh(s)": [1.98], "C18–Rh(s)": [1.94]}, "own_bonds_Å": {"C2–C6": 1.5, "Rh1–O7": 2.07, "C6–O7": 1.27, "C6–C8": 1.46, "C8–C10": 1.44, "C10–C11": 1.5, "Rh1–O15": 2.17, "C10–O15": 1.32, "Rh1–C16": 2.04, "C16–O17": 1.17, "Rh1–C18": 2.05, "C18–O19": 1.17}, "bader_charge_e": -0.14, "bader_charges_e": {"Rh1": 0.64, "C2": 0.0, "C6": 0.81, "O7": -1.07, "C8": -0.11, "C10": 0.61, "C11": 0.0, "O15": -1.04, "C16": 0.85, "O17": -1.05, "C18": 0.85, "O19": -1.05}, "work_function_eV": {"the_layer_alone": 6.52, "with_it": 5.85}, "wavenumbers_cm-1": "50 61 65 80 94 103 117 137 153 157 172 204 211 215 218 244 254 293 353 374 386 402 417 431 450 472 479 554 585 650 831 880 907 958 970 987 998 1152 1190 1284 1335 1339 1377 1396 1400 1413 1422 1486 1828 1847 2868 2934 2939 3010 3036 3059 3066", "to_the_nearest_spectators_Å": ["H13–O(l) 2.43", "H5–O(l) 2.51", "H4–O(l) 2.71"], "structure_Å": "Rh1 0.00 0.00 2.07; C2 -1.62 3.81 3.42; H3 -1.35 3.93 4.48; H4 -1.53 4.80 2.94; H5 -2.65 3.44 3.37; C6 -0.68 2.81 2.82; O7 -1.00 1.59 2.95; C8 0.61 3.30 2.33; H9 0.79 4.34 2.62; C10 1.81 2.49 2.30; C11 3.09 3.07 2.84; H12 3.21 2.68 3.88; H13 3.10 4.16 2.88; H14 3.98 2.69 2.29; O15 1.82 1.18 2.15; C16 -1.71 -1.11 2.14; O17 -2.38 -1.43 3.04; C18 1.24 -1.62 2.00; O19 1.68 -2.18 2.93; Rh(s) 1.10 -1.39 0.08; Rh(s) -0.31 1.03 -0.18; Rh(s) -1.63 -1.32 0.17; Rh(s) 1.05 3.33 0.16; Rh(s) 2.39 1.01 -0.02; O(l) 3.63 6.51 2.57; O(l) -4.34 1.77 2.54; O(l) -0.27 7.17 2.57"}, "run_times": ["a search for a fragment's layers with the learned potential PET-MAD (162 atoms): 3,281 s on 16 vCPUs (AMD EPYC).", "anneals by molecular dynamics, and relaxations with a learned potential, and not DFT (112 atoms): 115 s on one shared H100.", "relaxations with a learned potential, and not DFT, 2 runs (112 to 131 atoms): 1 to 2 s each on one shared H100.", "rev-vdW-DF2 relaxation of a slab in our DFT code, 9 runs (112 to 131 atoms): 135 to 2,146 s each on 16 vCPUs (AMD EPYC, Intel Xeon).", "rev-vdW-DF2 single point on a slab in our DFT code, with a search for lower electronic states, 5 runs (112 to 131 atoms): 82 to 1,469 s each on 16 vCPUs (AMD EPYC, Intel Xeon).", "a search for a fragment's poses with the learned potential PET-MAD (119 atoms): 940 s on 16 vCPUs (AMD EPYC).", "a search for a fragment's poses among spectators with the learned potential PET-MAD (131 atoms): 1,311 s on 16 vCPUs (AMD EPYC).", "r²SCAN+rVV10 single point on a slab in our DFT code, with a search for lower electronic states, 4 runs (112 to 131 atoms): 731 to 1,873 s each on 16 vCPUs (AMD EPYC, Intel Xeon).", "optB88-vdW single point on a slab in our DFT code, with a search for lower electronic states, 3 runs (112 to 131 atoms): 132 to 556 s each on 16 vCPUs (AMD EPYC, Intel Xeon).", "RPBE single point on a slab in our DFT code, with a search for lower electronic states, 3 runs (112 to 131 atoms): 120 to 263 s each on 16 vCPUs (AMD EPYC, Intel Xeon).", "rev-vdW-DF2 force constants of an adsorbate by finite differences in our DFT code, 4 runs (131 atoms): 875 to 2,843 s each on 16 vCPUs (AMD EPYC, Intel Xeon).", "rev-vdW-DF2 relaxation with a molecule's height held in our DFT code, with the learned potential PET-MAD choosing the steps, 2 runs (131 atoms): 2,344 to 4,834 s each on 16 vCPUs (AMD EPYC, Intel Xeon).", "rev-vdW-DF2 single point on a slab in our DFT code, with a search for lower electronic states, 2 runs (112 to 131 atoms): 1,196 to 1,454 s each on 32 vCPUs (AMD EPYC, Intel Xeon).", "optB88-vdW single point on a slab in our DFT code, with a search for lower electronic states (131 atoms): 940 s on 32 vCPUs (Intel Xeon).", "RPBE single point on a slab in our DFT code, with a search for lower electronic states (131 atoms): 1,305 s on 32 vCPUs (Intel Xeon).", "a run of our DFT code that needed more memory (112 atoms): 3,245 s on 16 vCPUs (Intel Xeon)."]}